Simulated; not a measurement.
{"formula": "YZnSbO", "space_group": "P4/nmm", "property": "elastic stiffness", "method": {"name": "r²SCAN, from the stresses under strains of about 1% with the atoms relaxed, at 0 K", "program": "dft", "known_error": "In our tests of r²SCAN on semiconductors and insulators without moments, the bulk modulus was typically 6% from the measured one (167 crystals), and the shear modulus 4%, mostly too high (57). The strained cells have tetrahedra with Blöchl's correction."}, "notes": ["The constants are the independent ones, in Voigt's notation, with x along a and y in the plane of a and b.", "The first three moduli are a polycrystal's, as Hill's means of Reuss's and Voigt's bounds, and they give the sound speeds and the Debye temperature. The hydrostatic bulk modulus is a single crystal's, in the limit of zero pressure. The minimum conductivity is Cahill's estimate of what vibrations alone would carry in the same solid fully disordered, at high temperature, and isn't the crystal's.", "An elastically stable crystal can still have unstable vibrations.", "The values leave out spin–orbit coupling.", "The remaining notes are on the crystal's structure and ground state.", "With spin–orbit coupling a gap in r²SCAN is usually too narrow, so it needn't be nearer the real one than the gap without."], "caution": "Some of these results are doubtful; see the notes after them.", "structure": {"origin_choice": 2, "cell": {"a": 4.068, "c": 9.431}, "sites": [["Y", "2c", 0.25, 0.25, 0.3916], ["Zn", "2a", 0.75, 0.25, 0], ["Sb", "2c", 0.25, 0.25, 0.8122], ["O", "2b", 0.75, 0.25, 0.5]], "relaxed_in": "r²SCAN", "starting_structure": "a calculated one from the Alexandria database"}, "values": {"bulk_modulus_GPa": 73.7, "shear_modulus_GPa": 30.5, "young_modulus_GPa": 80.4, "poisson_ratio": 0.32, "elastically_stable": true, "elastic_constants_GPa": {"C11": 170, "C12": 31.1, "C13": 40.8, "C33": 108, "C44": 16.0, "C66": 32.1}, "density_g_per_cm3": 6.22, "hydrostatic_bulk_modulus_GPa": 72.5, "bulk_modulus_bounds_GPa": [72.5, 74.9], "shear_modulus_bounds_GPa": [25.7, 35.2], "universal_anisotropy_index": 1.9, "bulk_over_shear_modulus": 2.42, "young_moduli_along_x_y_z_GPa": [153, 153, 91.8], "linear_compressibilities_along_x_y_z_per_TPa": [3.65, 3.65, 6.48], "longitudinal_sound_speed_km_per_s": 4.29, "transverse_sound_speed_km_per_s": 2.21, "mean_sound_speed_km_per_s": 2.48, "debye_temperature_K": 274, "minimum_lattice_thermal_conductivity_W_per_m_K": 0.67}, "ground_state": {"method": "r²SCAN", "program": "dft", "energy_above_hull_meV_per_atom": 13, "magnetic_order": "none"}, "notes_on_the_results": {"notes": ["The crystal is so anisotropic that its polycrystal's shear modulus, and what follows from that, is only a rough guide.", "The remaining notes are on the crystal's structure and ground state.", "In r²SCAN, a gap as narrow as this crystal's is often half the real one, or less."]}, "run_times": {"this_property": ["r²SCAN relaxation in a fixed cell for the elastic constants, 4 runs (8 atoms, 2,023 k-points): from 19 s (3 steps) to 34 s (4 steps) on 16 vCPUs (AMD EPYC), summing to 1.8 min."]}}